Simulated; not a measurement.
{"material": "amorphous SiO₂/largely crystalline HfO₂ with an oxide layer of 75% U and 25% Yb", "family": "dipole layers between amorphous silica and largely crystalline hafnia", "design": {"dopant": "U", "codopant": "Yb", "share": 25}, "added_cations_1e14_per_cm2": {"U": 5.44, "Yb": 1.81}, "method": "Learned potentials made this structure. NEP89 quenched the two films, and PET-MAD relaxed them, and then, with every mass set to 25 u, melted the middle of the stack at 5000 K, held it at 3200 K for 4.5 ps, cooled it to 1400 K in 9 ps and then to 100 K, and relaxed it. r²SCAN in VASP at 420 eV (PAW, Γ point, dipole correction) then relaxed it for up to 12 steps, towards 0.12 eV/Å. Atoms tagged 0 stayed where the potentials put them, and those tagged 2 moved as one body. A threshold shift is the vacuum step of a blank, which is the same stack with a layer of HfO₂, less this stack's. The learned potential is poor for open 4f shells, so it melted Lu in place of Yb, and only the DFT relaxation tells the two apart. There Yb is trivalent, with its 4f electrons held in the core, so their levels are left out of the gap. Our DFT code has no PAW file of Eu, Gd or Yb with 4f in the core, so VASP calculated these cells. The undoped ones are our DFT code's.", "check_against_measurements": "This method missed its check: for six elements, differences between mean shifts were 0.32 V off, where 0.25 was allowed and predicting no change gives 0.44. That supports a large change's direction, and not its size. The other quantities are unchecked. No measured shift was compared for U. No measured shift was compared for Yb.", "limits": "There is no silicon channel, gate metal or fixed charge, and the layer was put at the interface by hand. The potentials have no explicit long-range electrostatics. PET-MAD's energies favour large dipoles more than r²SCAN's do, so it probably exaggerates differences between layers. The slab's free faces can set its gap. The melt's height is fixed by an assumed volume for each oxide, which the added thickness mostly repeats.", "note": "This is one small glass. Its step scatters from glass to glass by 0.6 to 1.2 V, depending on the layer, so only the mean of many is a prediction. A state's shares are of its weight inside VASP's PAW spheres, and another division would give other shares.", "zero_of_the_shifts": "The blank only adds HfO₂ to HfO₂, which should shift nothing, yet its vacuum step lies 0.26 ± 0.05 V from that of the stack with no layer, for an unknown cause. So the zero of these shifts is unsure by about that much, and those from the blank were mostly more negative than the measured ones. This layer's mean shift is negative from the blank and positive from the stack with no layer, so the calculation doesn't show which way it moves a threshold.", "threshold_shift_of_all_cells_V": {"mean": -0.079, "standard_error": 0.065, "cells": 127, "mean_from_the_stack_with_no_layer": 0.186}, "r2SCAN": {"vacuum_step_hafnia_less_silica_eV": -1.206, "slab_gap_eV": 1.45, "highest_filled_state_shares": {"Si": 0.0, "O": 0.94, "Hf": 0.06, "U": 0.0, "Yb": 0.0}, "lowest_empty_state_shares": {"Si": 0.0, "O": 0.02, "Hf": 0.0, "U": 0.97, "Yb": 0.0}, "threshold_shift_V": -0.19, "largest_force_left_eV_per_angstrom": 0.582, "dopants": {"U": {"effective_coordination_number": 5.04, "oxygen_bond_angstrom": 2.056, "share_of_its_oxygens_on_Si": 0.22, "share_of_its_oxygens_on_Hf": 0.48}, "Yb": {"effective_coordination_number": 5.44, "oxygen_bond_angstrom": 2.188, "share_of_its_oxygens_on_Si": 0.42, "share_of_its_oxygens_on_Hf": 0.33}}, "Si_O_Si_bridges": 42, "oxygens_on_one_Si": 12, "O_O_bonds": 0}, "structure_from_the_learned_potentials": {"cell_angstrom": [10.5, 10.5, 30.0], "elements": "Si O O Si O O O O O O O O O O Si O O O O Si O Si O Si O O O Si O O Si O Si Si O O O O O Si O O Si Si Si Si Si O O O O O O Si Si O O O Si Si Si Si O O O O O O Si Si O O O O Hf O O Hf Hf O O Hf O O O O O Hf Hf O O Hf Hf O O Hf O O O O O Hf O O O Hf Hf Hf O O Hf O O O Hf O O O O O O O O Hf O Hf Hf Hf Hf O O O O O O O O Hf Hf Hf Hf O O O O O O O O O O U O Yb O U Yb U O O O O O U O O O O U U O O O", "tags": "10011111001101001000000010101101100110010001010000011001001111001111100122122122222111111222112121112121222112121222112211221121211122121222111111111111111111111111111111111", "positions_angstrom": [[5.295, 5.037, 9.838], [6.033, 1.217, 6.292], [3.886, 8.082, 8.608], [3.15, 3.212, 10.968], [0.848, 1.354, 12.029], [1.086, 6.535, 11.806], [10.084, 0.39, 9.878], [6.402, 3.898, 10.224], [4.447, 2.524, 8.019], [1.002, 2.716, 5.256], [3.685, 2.819, 12.435], [8.076, 2.621, 11.892], [8.086, 0.843, 7.978], [1.622, 7.979, 9.8], [3.244, 1.565, 8.549], [6.092, 9.52, 7.824], [1.725, 3.908, 11.292], [9.304, 9.105, 8.027], [6.905, 5.936, 6.021], [1.547, 9.244, 5.859], [5.449, 5.414, 8.271], [9.769, 4.477, 8.488], [0.288, 3.91, 7.388], [2.596, 6.413, 5.982], [6.494, 0.534, 12.022], [10.462, 9.365, 5.58], [9.056, 0.212, 12.348], [6.982, 0.121, 6.995], [7.302, 3.939, 14.459], [3.88, 4.282, 10.049], [2.14, 1.703, 5.87], [10.192, 4.435, 12.347], [3.311, 8.558, 13.793], [4.805, 9.402, 8.796], [7.857, 9.764, 5.926], [8.872, 3.655, 9.609], [4.689, 7.715, 14.074], [8.753, 5.523, 7.798], [1.642, 5.239, 5.384], [6.993, 2.47, 15.109], [5.622, 3.816, 6.12], [9.032, 7.354, 5.963], [8.516, 5.862, 6.234], [7.825, 1.204, 12.611], [4.952, 2.414, 6.468], [10.396, 0.143, 11.467], [9.152, 8.893, 6.392], [4.192, 6.049, 5.963], [2.104, 0.169, 5.318], [2.278, 7.878, 5.277], [9.487, 4.816, 5.373], [2.872, 1.893, 10.065], [5.234, 9.519, 10.332], [5.515, 5.344, 6.635], [2.284, 7.912, 8.36], [6.871, 8.437, 12.19], [2.138, 6.531, 7.537], [2.01, 1.713, 7.506], [8.833, 10.3, 9.02], [1.567, 8.031, 11.406], [0.632, 5.108, 11.187], [7.856, 3.915, 10.92], [3.814, 0.082, 8.386], [1.738, 9.137, 7.463], [0.203, 5.276, 9.633], [7.796, 9.732, 10.088], [5.336, 6.286, 10.799], [2.919, 8.445, 12.205], [6.605, 9.616, 11.192], [0.465, 4.179, 5.798], [3.65, 2.209, 5.521], [1.988, 4.282, 14.05], [7.299, 9.99, 24.678], [2.051, 2.979, 24.695], [7.605, 8.268, 20.673], [2.051, 9.983, 24.683], [4.494, 6.476, 24.744], [2.304, 4.822, 20.614], [5.923, 2.979, 23.204], [9.738, 2.983, 24.741], [7.298, 2.986, 24.672], [0.678, 9.984, 23.212], [9.74, 6.486, 24.735], [8.612, 10.0, 20.595], [8.516, 9.908, 17.42], [6.054, 9.896, 20.999], [7.484, 2.444, 16.622], [7.452, 1.075, 20.629], [7.64, 3.573, 18.262], [2.05, 6.486, 24.694], [4.494, 2.974, 24.739], [0.68, 2.985, 23.22], [4.765, 2.467, 19.317], [3.377, 8.535, 19.713], [10.063, 4.734, 22.926], [5.684, 6.114, 19.108], [2.087, 8.231, 22.732], [0.645, 7.613, 18.49], [1.031, 9.996, 21.021], [2.78, 6.792, 16.953], [7.335, 8.233, 22.727], [0.057, 2.884, 18.943], [10.062, 8.235, 22.92], [1.169, 6.487, 21.114], [2.09, 4.736, 22.739], [8.593, 8.234, 24.309], [3.343, 1.226, 24.317], [3.015, 0.367, 16.236], [6.143, 6.732, 20.981], [7.337, 4.741, 22.723], [2.041, 1.266, 20.659], [4.494, 9.976, 24.742], [9.187, 7.171, 20.354], [9.74, 9.984, 24.735], [8.59, 1.234, 24.306], [7.334, 1.234, 22.72], [1.288, 9.917, 16.549], [6.495, 8.234, 18.84], [10.062, 1.237, 22.922], [4.807, 1.227, 22.92], [0.748, 2.894, 21.018], [6.296, 1.0, 18.928], [4.812, 4.73, 22.929], [3.342, 8.226, 24.317], [6.024, 2.632, 20.959], [4.003, 3.285, 14.397], [8.59, 4.734, 24.309], [9.759, 6.09, 18.842], [5.924, 9.98, 23.209], [9.959, 3.505, 14.706], [3.417, 10.004, 14.462], [9.473, 8.944, 15.341], [2.087, 1.239, 22.732], [4.81, 8.228, 22.926], [7.66, 5.486, 18.986], [7.3, 6.485, 24.688], [7.831, 5.214, 11.956], [0.681, 6.484, 23.217], [5.929, 6.48, 23.214], [3.346, 4.727, 24.322], [1.505, 8.22, 20.232], [6.456, 9.272, 15.682], [3.987, 1.384, 17.738], [5.646, 4.051, 18.468], [2.563, 1.994, 15.05], [5.45, 2.102, 14.938], [8.932, 6.945, 17.099], [0.895, 4.752, 19.154], [3.812, 5.682, 19.764], [3.769, 4.335, 16.175], [3.239, 3.036, 20.446], [9.658, 0.301, 16.1], [9.448, 4.267, 17.77], [6.121, 6.617, 12.657], [0.151, 1.015, 14.526], [7.501, 8.03, 16.399], [0.858, 7.819, 16.215], [8.924, 5.183, 14.14], [4.782, 5.196, 14.026], [1.372, 1.447, 18.846], [7.842, 1.362, 14.252], [10.304, 6.287, 14.787], [10.092, 1.845, 17.144], [3.962, 6.216, 15.608], [8.657, 2.478, 19.63], [4.17, 9.375, 17.254], [3.896, 0.607, 20.233], [2.255, 7.622, 14.618], [4.884, 9.788, 19.032], [1.004, 2.753, 13.536], [0.493, 9.182, 11.756], [5.774, 6.602, 16.98], [7.559, 6.687, 14.526]]}, "structure_after_r2SCAN": {"cell_angstrom": [10.5, 10.5, 30.0], "elements": "Si O O Si O O O O O O O O O O Si O O O O Si O Si O Si O O O Si O O Si O Si Si O O O O O Si O O Si Si Si Si Si O O O O O O Si Si O O O Si Si Si Si O O O O O O Si Si O O O O Hf O O Hf Hf O O Hf O O O O O Hf Hf O O Hf Hf O O Hf O O O O O Hf O O O Hf Hf Hf O O Hf O O O Hf O O O O O O O O Hf O Hf Hf Hf Hf O O O O O O O O Hf Hf Hf Hf O O O O O O O O O O U O Yb O U Yb U O O O O O U O O O O U U O O O", "tags": "10011111001101001000000010101101100110010001010000011001001111001111100122122122222111111222112121112121222112121222112211221121211122121222111111111111111111111111111111111", "positions_angstrom": [[5.329, 5.0, 9.818], [6.033, 1.217, 6.292], [3.886, 8.082, 8.608], [3.101, 3.172, 10.945], [0.842, 1.502, 11.855], [0.964, 6.599, 11.801], [10.087, 0.418, 9.82], [6.449, 3.867, 10.177], [4.447, 2.524, 8.019], [1.002, 2.716, 5.256], [3.504, 2.624, 12.411], [8.062, 2.655, 11.954], [8.086, 0.843, 7.978], [1.588, 7.971, 9.78], [3.244, 1.565, 8.549], [6.092, 9.52, 7.824], [1.792, 4.048, 11.276], [9.304, 9.105, 8.027], [6.905, 5.936, 6.021], [1.547, 9.244, 5.859], [5.449, 5.414, 8.271], [9.769, 4.477, 8.488], [0.288, 3.91, 7.388], [2.596, 6.413, 5.982], [6.525, 0.527, 12.019], [10.462, 9.365, 5.58], [9.102, 0.259, 12.298], [6.982, 0.121, 6.995], [7.3, 3.859, 14.593], [3.97, 4.185, 10.097], [2.14, 1.703, 5.87], [10.195, 4.377, 12.275], [3.231, 8.528, 13.748], [4.805, 9.402, 8.796], [7.857, 9.764, 5.926], [8.915, 3.623, 9.622], [4.598, 7.658, 14.002], [8.753, 5.523, 7.798], [1.642, 5.239, 5.384], [6.977, 2.367, 15.146], [5.622, 3.816, 6.12], [9.032, 7.354, 5.963], [8.516, 5.862, 6.234], [7.85, 1.2, 12.597], [4.952, 2.414, 6.468], [10.44, 0.232, 11.397], [9.152, 8.893, 6.392], [4.192, 6.049, 5.963], [2.104, 0.169, 5.318], [2.278, 7.878, 5.277], [9.487, 4.816, 5.373], [2.778, 1.885, 10.033], [5.248, 9.518, 10.332], [5.515, 5.344, 6.635], [2.284, 7.912, 8.36], [6.87, 8.425, 12.199], [2.138, 6.531, 7.537], [2.01, 1.713, 7.506], [8.832, 10.297, 9.007], [1.525, 8.061, 11.376], [0.632, 5.154, 11.159], [7.879, 3.883, 10.888], [3.814, 0.082, 8.386], [1.738, 9.137, 7.463], [0.18, 5.304, 9.618], [7.817, 9.725, 10.098], [5.383, 6.263, 10.759], [2.903, 8.41, 12.147], [6.619, 9.601, 11.186], [0.465, 4.179, 5.798], [3.65, 2.209, 5.521], [2.088, 4.293, 14.043], [7.259, 9.324, 24.185], [2.011, 2.313, 24.202], [7.598, 7.651, 20.257], [2.011, 9.318, 24.19], [4.455, 5.81, 24.252], [2.172, 4.13, 20.2], [5.884, 2.313, 22.711], [9.699, 2.317, 24.248], [7.259, 2.32, 24.179], [0.638, 9.318, 22.719], [9.7, 5.82, 24.242], [8.692, 9.322, 20.148], [8.518, 9.44, 17.148], [6.119, 9.306, 20.586], [7.259, 2.25, 16.705], [7.516, 0.373, 20.197], [7.454, 3.32, 18.364], [2.011, 5.82, 24.201], [4.455, 2.308, 24.246], [0.641, 2.32, 22.728], [4.764, 1.936, 18.998], [3.942, 7.807, 19.216], [10.024, 4.068, 22.433], [5.343, 5.794, 18.737], [2.047, 7.566, 22.239], [0.784, 7.176, 18.384], [1.297, 9.241, 20.474], [2.369, 6.141, 16.644], [7.296, 7.568, 22.234], [-0.026, 2.357, 18.544], [10.022, 7.569, 22.427], [1.028, 5.808, 20.649], [2.05, 4.07, 22.246], [8.554, 7.568, 23.816], [3.303, 0.561, 23.824], [2.617, 0.271, 16.172], [6.069, 6.143, 20.545], [7.297, 4.076, 22.23], [2.023, 0.599, 20.145], [4.454, 9.31, 24.249], [8.993, 6.286, 20.097], [9.7, 9.318, 24.242], [8.55, 0.568, 23.813], [7.294, 0.569, 22.227], [0.856, 9.647, 16.169], [6.568, 7.806, 18.444], [10.023, 0.571, 22.429], [4.767, 0.561, 22.427], [0.738, 2.231, 20.52], [6.269, 0.378, 18.504], [4.773, 4.064, 22.436], [3.303, 7.56, 23.824], [6.162, 2.072, 20.442], [4.096, 3.098, 14.284], [8.551, 4.068, 23.816], [9.895, 5.656, 18.556], [5.885, 9.314, 22.716], [9.98, 3.54, 14.69], [3.208, 9.974, 14.417], [9.06, 8.806, 14.833], [2.047, 0.573, 22.239], [4.771, 7.562, 22.434], [7.355, 5.304, 18.245], [7.26, 5.819, 24.195], [7.82, 5.192, 11.939], [0.641, 5.819, 22.724], [5.89, 5.814, 22.721], [3.306, 4.061, 23.829], [2.033, 7.42, 19.947], [6.155, 8.962, 16.113], [4.118, 0.996, 17.278], [5.397, 3.718, 18.408], [2.528, 1.98, 14.985], [5.523, 1.886, 14.694], [9.2, 6.698, 16.843], [0.961, 4.136, 18.646], [3.457, 5.384, 19.538], [3.983, 4.122, 16.023], [3.254, 2.413, 20.135], [9.474, 0.004, 15.65], [9.285, 3.838, 17.762], [6.036, 6.628, 12.643], [0.231, 1.029, 14.256], [7.516, 7.713, 16.356], [0.744, 7.505, 16.135], [8.874, 5.065, 13.92], [4.692, 5.034, 13.745], [1.503, 1.004, 18.229], [7.922, 1.319, 14.26], [10.217, 6.272, 14.476], [9.936, 1.481, 16.733], [3.742, 5.989, 15.34], [8.662, 1.892, 19.338], [3.436, 9.037, 17.021], [3.874, 0.0, 19.689], [2.184, 7.547, 14.539], [4.921, 9.33, 18.314], [1.07, 2.734, 13.533], [0.544, 9.284, 11.733], [5.313, 6.46, 16.725], [7.466, 6.57, 14.485]]}, "run_times": ["melt and quench of 2 cells with the learned potential PET-MAD, 64 runs (173 atoms): 2,969 to 5,810 s each on 4 vCPUs (AMD EPYC, Intel Xeon).", "r²SCAN relaxation in VASP, 127 runs (173 atoms): 1,730 to 6,597 s each on 16 vCPUs (AMD EPYC, Intel Xeon).", "HSE06 single point in VASP, 4 runs (173 atoms): 1,782 to 3,195 s each on 16 vCPUs (AMD EPYC, Intel Xeon).", "r²SCAN relaxation in VASP, with no result as it passed its time limit: 24,004 s on 16 vCPUs (Intel Xeon)."]}